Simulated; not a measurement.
{"formula": "Cs3NaPu2Cl9", "space_group": "P-3m1", "property": "relaxed structure and formation energy", "method": {"name": "r²SCAN+rVV10", "program": "dft", "known_error": "On compounds of Pa to Cm in our tests, with or without rVV10, it missed over 50 measured formation enthalpies by 0.07 to 0.08 eV per atom and 147 volumes by 2.2% on average."}, "notes": ["A learned potential took the relaxation's first steps, and DFT finished it. No distortion of lower symmetry was looked for, except any that an order of spins or orbitals brings, so the crystal may be unstable against one.", "The values with spin–orbit coupling rest on a further run, with no atom moved and the spins started along c. All the others leave it out. With Pa to Cm we haven't tested the coupling's effect on the formation energy against measurement, and it can differ much between functionals and between programs.", "The hull is built from a list of measured and predicted phases of these elements, in the same method. Most of those were relaxed by a learned potential and then loosely by DFT, which in a few left the potential's cell as it was.", "In our tests the cohesive energies of Th to Cm missed by up to 1 eV per atom.", "The density takes Pu's mass number as 244.", "The states at the Fermi level are averaged over about 0.1 eV.", "A label such as Cs1 counts that element's sites, in the structure's order.", "The formation energy is relative to bcc Cs, bcc Na, distorted δ-Pu (not its usual form, antiferromagnetic in r²SCAN+rVV10, unlike the real metal) and Cl₂ molecules.", "Our list of phases has no other structure of this formula, so none was compared.", "A partly filled 5f shell has several states in r²SCAN, and a calculation can end in one that is up to 0.1 eV per atom above the lowest, with another gap and another ranking of the magnetic orders. In our tests, r²SCAN's volumes for metals with moments on plutonium ran from 6% too small to 10% too large. In our tests, r²SCAN put plutonium's dihalides, Pu₂Cl₅ and Pu₂Br₅ 50 to 150 meV per atom below mixtures of the metal and the trihalide. That is doubtful, since a study of the phase diagram of Pu and PuCl₃ found no lower chloride (Los Alamos report LADC-5728).", "The moments on plutonium are the spins alone, without the orbital moment, which opposes the spin and is usually as large or larger. The real moments on plutonium, and their order, may be quite different, and in many such metals they vanish. With five 5f electrons plutonium's real moment is about 1 μB at most, and with six it is zero, so a larger spin here doesn't mean a larger real moment.", "Plutonium has no stable isotope, so this crystal is radioactive.", "Without a U, r²SCAN+rVV10 can turn an insulating oxide or halide with moments into a metal.", "r²SCAN+rVV10 can give a metal moments that are too large, or that the real one lacks, and can choose the wrong order."], "caution": "Some of these results are doubtful; see the notes after them.", "structure": {"cell": {"a": 7.709, "c": 9.48}, "sites": [["Cs", "1a", 0, 0, 0], ["Cs", "2d", "1/3", "2/3", 0.3456], ["Na", "1b", 0, 0, 0.5], ["Pu", "2d", "1/3", "2/3", 0.8221], ["Cl", "3e", 0.5, 0, 0], ["Cl", "6i", 0.1634, 0.8366, 0.6667]], "relaxed_in": "r²SCAN+rVV10", "before_relaxation": {"source": "a calculated one from the Alexandria database", "space_group": "P-3m1", "cell": {"a": 7.849, "c": 9.657}, "sites": [["Cs", "1a", 0, 0, 0], ["Cs", "2d", "1/3", "2/3", 0.3519], ["Na", "1b", 0, 0, 0.5], ["Pu", "2d", "1/3", "2/3", 0.8277], ["Cl", "3e", 0.5, 0, 0], ["Cl", "6i", 0.1669, 0.8331, 0.6699]]}}, "values": {"formation_energy_eV_per_atom": -2.401, "energy_above_hull_meV_per_atom": 5, "cohesive_energy_eV_per_atom": 3.91, "band_gap_eV": 0.0, "states_at_fermi_level_per_eV_per_atom": 0.33, "unenhanced_sommerfeld_coefficient_mJ_per_K2_per_mol_of_atoms": 0.79, "density_g_per_cm3": 4.18, "volume_Å3_per_atom": 32.53, "magnetic_order": "antiferromagnetic", "kind_of_order_is_decided_in_this_method": false, "net_moment_μB_per_formula_unit": 0.0, "formation_energy_with_spin_orbit_eV_per_atom": -2.372, "band_gap_with_spin_orbit_eV": 0.0, "states_at_fermi_level_with_spin_orbit_per_eV_per_atom": 0.37, "dimensions_of_bonding": 3, "is_polar": false, "nearest_neighbours_Å": {"Na–Cl": 2.69, "Pu–Cl": 2.71, "Cs–Cl": 3.8}, "neighbours": {"Cs1": "12 Cl (6 at 3.84 and 6 at 3.85 Å) [CsCl₁₂ cuboctahedron]", "Cs2": "12 Cl (3 at 3.80, 6 at 3.86 and 3 at 3.96 Å) [CsCl₁₂ cuboctahedron]", "Na": "6 Cl at 2.69 Å [NaCl₆ octahedron]", "Pu": "6 Cl (3 at 2.71 and 3 at 2.79 Å) [PuCl₆ octahedron]", "Cl1": "2 Pu at 2.79 Å (180° apart) and 4 Cs (2 at 3.85 and 2 at 3.96 Å)", "Cl2": "1 Na at 2.69 Å, 1 Pu at 2.71 Å and 4 Cs (1 at 3.80, 1 at 3.84 and 2 at 3.86 Å)"}, "lowest_mixture_of_other_formulas": [{"formula": "NaPu2Cl6", "space_group": "P-3", "share_of_atoms": 0.6, "formation_energy_eV_per_atom": -2.449, "structure_is_from": "our own calculations"}, {"formula": "CsCl", "space_group": "Pm-3m", "share_of_atoms": 0.4, "formation_energy_eV_per_atom": -2.341, "structure_is_from": "the Materials Project"}], "energy_above_that_mixture_meV_per_atom": 5}, "notes_on_the_results": {"notes": ["Through its 6 Cl, Na shares corners with 6 Pu. Through its 6 Cl, Pu shares corners with 3 Na and 3 Pu (Pu–Cl–Pu 180°). That count leaves out Cs.", "The relaxed crystal is itself among the listed phases, one from Alexandria.", "The magnetic order is undecided, since the lowest states are too close to rank with confidence.", "In its magnetic order, a distortion strains the crystal by up to 0.4% and shifts atoms by up to 0.02 Å, which is averaged out in the structure that is given.", "Any gap is under 0.05 eV. Its Fermi level lies about 0.2 eV above a gap of about 0.4 eV, with 2 electrons between them for every 30 atoms. DFT can miss strong correlation in the 5f bands of plutonium, so the real states at the Fermi level may be quite different.", "With spin–orbit coupling any gap is at most 0.02 eV."]}, "run_times": {"relaxation_and_ground_state": ["The learned potential PET-OMat, first guess at the structure, which DFT may not use (15 atoms): 8 s on 4 vCPUs (AMD EPYC).", "r²SCAN+rVV10 single point, 2 runs (15 atoms, spin-polarised): 44 s (36 k-points, light settings) and 93 s (18 k-points) on 4 vCPUs (Intel Xeon).", "r²SCAN+rVV10 single point, 15 runs (spin-polarised): from 26 s (15 atoms, 72 k-points, light settings) to 17 min (30 atoms, 36 k-points, light settings) on 16 vCPUs (Intel Xeon), summing to 39 min.", "r²SCAN+rVV10 single point (30 atoms, 108 k-points, spin-polarised): 13 min on 32 vCPUs (Intel Xeon).", "r²SCAN+rVV10 relaxation, 4 runs (spin-polarised): from 2.3 min (15 atoms, 100 k-points, 6 steps) to 7.5 min (30 atoms, 45 k-points, 5 steps) on 16 vCPUs (Intel Xeon), summing to 21 min.", "r²SCAN+rVV10 single point with band energies (30 atoms, 108 k-points, bands at 91 k-points, spin-polarised): 4.7 min on 16 vCPUs (Intel Xeon).", "r²SCAN+rVV10 single point with density of states (30 atoms, 30 k-points, 240-point k-mesh for the density of states, spin-polarised): 2.9 min on 16 vCPUs (Intel Xeon).", "r²SCAN+rVV10+SOC single point with density of states (30 atoms, 30 k-points, 240-point k-mesh for the density of states): 51 min on 16 vCPUs (Intel Xeon).", "r²SCAN+rVV10+SOC single point with band energies (30 atoms, 30 k-points, bands at 8 k-points): 24 min on 16 vCPUs (Intel Xeon).", "Together these used 45 vCPU-hours."]}}